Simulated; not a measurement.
{"formula": "Mg2MnPt9", "space_group": "P4/mmm", "property": "magnetic moments under pressure", "method": {"name": "r²SCAN, from cells of slightly less and more volume with the shape and atoms relaxed, at 0 K", "program": "dft", "known_error": "In our tests of r²SCAN on three strongly magnetic metals, the net moment's fall with pressure was within 12% of the measured one in two of them, but three times too small in YFe₂, and in 29 crystals whose d ln m/d ln V was 1 or more, another meta-GGA found no magnetic order in half, and typically differed by a factor of two in the rest."}, "notes": ["The values leave out spin–orbit coupling.", "The remaining notes are on the crystal's structure and ground state.", "r²SCAN can give a metal moments that are too large, or that the real one lacks, and can choose the wrong order."], "caution": "The crystal's structure or ground state is in some doubt; see the notes after the results.", "structure": {"cell": {"a": 3.921, "c": 11.768}, "sites": [["Mg", "2g", 0, 0, 0.3334], ["Mn", "1a", 0, 0, 0], ["Pt", "1c", 0.5, 0.5, 0], ["Pt", "2e", 0, 0.5, 0.5], ["Pt", "2h", 0.5, 0.5, 0.3326], ["Pt", "4i", 0, 0.5, 0.1649]], "relaxed_in": "r²SCAN", "starting_structure": "a calculated one from the Alexandria database"}, "values": {"log_moment_slope_with_log_volume": 0.41, "hydrostatic_bulk_modulus_GPa": 212}, "ground_state": {"method": "r²SCAN", "program": "dft", "energy_above_hull_meV_per_atom": 0, "magnetic_order": "ferromagnetic", "kind_of_order_is_decided_in_this_method": false}, "notes_on_the_results": {"notes": ["With 2% less and more volume (steps of 0.02 in ln V), and the shape and atoms relaxed, in the same magnetic order, the pressure changes by +4.46 and −4.02 GPa, which is a bulk modulus of 212 GPa. Each 1% of volume changes a by 0.33% and c by 0.33%.", "The integral of the spin density's size, which is 0.43 μB per atom, changes by −0.85% when squeezed and by +0.80% when stretched, so d ln m/d ln V is 0.41. The net moment changes by −0.043 and +0.048 μB per formula unit.", "The remaining notes are on the crystal's structure and ground state.", "The magnetic order is undecided, since the lowest states are too close to rank with confidence."]}, "run_times": {"this_property": ["r²SCAN relaxation in a fixed cell, 7 runs (12 atoms, 486 k-points, spin-polarised): from 11 s (1 step) to 37 s (4 steps) on 16 vCPUs, summing to 3.1 min."]}}